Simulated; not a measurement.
{"formula": "LaAgZnF6", "space_group": "P4_2nm", "property": "orbital make-up of the electronic states", "method": {"name": "r²SCAN, with Löwdin's projections of the states", "program": "our DFT code", "known_error": "In our tests on 61 crystals, our DFT code and VASP agreed within 0.05 eV on a centre and 1 point on a share nine times in ten, but another choice of orbitals often changes a share by 10 to 60% of itself, and typically moves a centre by 0.1 eV, or by 0.3 for an early metal's d and 0.7 for a metal's p."}, "notes": ["Our DFT code projects the states on free atoms' orbitals, made orthogonal by Löwdin's method, and our own script averages over energy, so counts and shares are approximate.", "A shell's centre is the mean energy of the middle 80% of its filled states, over all its element's atoms, and its marks are the means around their 10% and 90% points. Its count includes its share of the bonds, so a formally empty shell has one too.", "What a shell has below the lowest energy that is counted, as in the 2s bands of N, O and F, is left out, so its count can be short.", "In our tests against measurement (in arXiv:1505.05245 and arXiv:2007.11150), r²SCAN put the d states of Zn and Cd 1.6 to 3.2 eV too high.", "Energies are from the valence-band top, and states are counted down to −12 eV, or −17 for Zn 3d. A shell may have gaps between its marks, so its centre is a mean and needn't be a level. Weight in a distant band can pull a mark far out, and the centre too.", "The shares of the highest filled and the lowest empty state are means over any states that are degenerate with them. Those within 0.3 eV can differ, since a flatter band nearby can outweigh that state.", "The d shell of La is wide enough to take in part of the neighbours' states, so its weight in the filled states can be too high.", "The f shell of La is empty in the free atom, so its count is mixed in from other states, and its weight in the filled states depends much on the projection.", "The remaining notes are on the crystal's structure and ground state.", "r²SCAN puts Cu's and Ag's filled d levels too high, so such a compound's gap is typically 1 to 2 eV too narrow, and can close."], "caution": "Some of these results are doubtful; see the notes after them.", "values": {"filled_shells": {"Ag 4d": {"electrons_per_atom": 9.9, "centre_eV": -0.8, "lower_mark_eV": -2.5, "upper_mark_eV": -0.1}, "La 5d": {"electrons_per_atom": 0.9, "centre_eV": -4.33, "lower_mark_eV": -5.7, "upper_mark_eV": -2.8}, "La 4f": {"electrons_per_atom": 0.2, "centre_eV": -3.51, "lower_mark_eV": -5.1, "upper_mark_eV": -1.8}, "Zn 3d": {"electrons_per_atom": 10.0, "centre_eV": -4.16, "lower_mark_eV": -5.6, "upper_mark_eV": -2.1}, "F 2p": {"electrons_per_atom": 5.6, "centre_eV": -3.83, "lower_mark_eV": -5.4, "upper_mark_eV": -2.5}}, "shares_within_0.3_eV_of_the_valence_band_top_percent": {"Ag 4d": 79, "F 2p": 18, "Zn 3d": 1, "the rest": 2}, "shares_within_0.3_eV_of_the_conduction_band_bottom_percent": {"F 2p": 4, "La 4f": 1, "the rest": 94}, "shares_of_the_highest_filled_state_percent": {"Ag 4d": 75, "F 2p": 22, "Zn 3d": 1, "the rest": 1}, "shares_of_the_lowest_empty_state_percent": {"F 2p": 3, "La 4f": 1, "the rest": 96}}, "structure": {"cell": {"a": 5.246, "c": 10.471}, "sites": [["Ag", "2a", 0, 0, 0], ["La", "2a", 0, 0, 0.3271], ["Zn", "2a", 0, 0, 0.6643], ["F", "4c", 0.1789, 0.1789, 0.5143], ["F", "4c", 0.188, 0.188, 0.806], ["F", "4c", 0.2288, 0.2288, 0.1738]], "relaxed_in": "r²SCAN", "starting_structure": "a calculated one from the Alexandria database"}, "ground_state": {"method": "r²SCAN", "program": "our DFT code", "energy_above_hull_meV_per_atom": 128, "magnetic_order": "none"}, "notes_on_the_results": {"notes": ["The rest of the states lies in shells that aren't named, such as most elements' outer s, or in no orbital, as between the atoms. At the conduction-band bottom it is so large that the named shells are a poor description. Most metals' empty p shells aren't projected on, so their neighbours' counts and shares take in part of that weight."]}, "run_times": {"this_property": ["Our DFT code, r²SCAN single point with density of states (18 atoms, 75 k-points, 726-point k-mesh for the density of states): 31 s on 16 vCPUs (AMD EPYC)."]}}